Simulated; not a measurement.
{"title": "On GaF₃(01-12) with one added GaF₃ unit, one Ga atom takes 2 NMe₂ in exchange for the surface's halide", "sort": "ligand exchange", "process": "A model of a step in thermal atomic layer etching. Materials and reagents are varied systematically, so this pair needn't be a known or workable etch.", "surface": "GaF₃(01-12) with one added GaF₃ unit. The reacting atom is the added Ga. It starts with 6 F as neighbours, of which 1 F is terminal.", "notation": "Each energy is that of its equation's right side less the left, so it's negative where energy is released. What isn't in square brackets is a gas. NMe₂ is dimethylamide.", "series": [{"series": "On fluorides and fluorinated surfaces, a metal atom takes 2 NMe₂ in exchange for the surface's halide", "what_changes": "the surface", "here": "GaF₃(01-12) with one added GaF₃ unit"}, {"series": "On surfaces of GaF₃, a metal atom takes 2 NMe₂ in exchange for the surface's halide", "what_changes": "the face or the site", "here": "GaF₃(01-12) with one added GaF₃ unit"}, {"series": "On GaF₃(01-12) with one added GaF₃ unit, one Ga atom takes 2 of an anionic ligand in exchange for the surface's halide", "what_changes": "the ligand", "here": "NMe₂"}, {"series": "On GaF₃(01-12) with one added GaF₃ unit, one Ga atom takes one NMe₂ after another", "what_changes": "their number", "here": 2}], "method": {"slab": "The slab was cut from the crystal, at r²SCAN+rVV10's lattice, as a stoichiometric and nonpolar one whose ending the learned potential PET-MAD chose. Both its sides were relaxed in r²SCAN+rVV10 before its lowest atoms were held. One formula unit was then put on top, in the lowest place that the potential found, as a model of a rough surface. For this record DFT relaxed all but the 56 held atoms of the slab's 196 (Ga₄₉F₁₄₇), in a periodic cell of 14.21 by 14.21 Å at 86° (2.01 nm²) that is 32.5 Å high.", "dft": "Plane-wave PAW DFT in our DFT code, with a cutoff of 570 eV (around which the plane waves fade out), the Γ point alone, Gaussian smearing of 0.02 eV and a dipole correction. Each gas is one molecule in a box, at the same cutoff. Structures were converged on r²SCAN+rVV10's own forces, to 0.03 eV/Å unless a doubt says otherwise, by our optimiser, in which a learned potential only chooses the next point. Each energy is then a single point with a search for lower electronic states, magnetic ones included. The values in HSE06-D3(BJ), rev-vdW-DF2, RPBE and ωB97M-V are such single points on r²SCAN+rVV10's structures, and not those methods' own minima or saddles. RPBE has no dispersion term, so can put a state that dispersion binds, as it does a large adsorbed molecule, far too high.", "search": "Each changed surface was searched with the potential PET-MAD-S 1.6, learned from r²SCAN without spin, with D3(BJ) added, in 144 to 480 relaxations from random starts, short hot dynamics, ligands placed anew and hops of anions. Only forms in which every ligand is whole and bonded to the reacting atom, and no other metal atom has moved by over 1.6 Å, were counted. Those counts include a deeper search, from new starts and with more moves of anions, for the surface with 2 NMe₂ on its Ga atom and 2 F fewer and the surface without its Ga atom and 3 F. The vacancy was also searched without the limit on moves, which gained 0.1 eV at most. Molecules' shapes and spins were searched with the learned potential OrbMol-v2. DFT relaxed the lowest one or few of each, and its own lowest is given. A lower form may exist.", "crystal": "The bulk crystal is GaF₃ in the space group R-3c, relaxed in r²SCAN+rVV10, with a 5×5×5 mesh of k-points."}, "known_errors": ["This sort missed our check against the temperatures at which chlorosilanes and TiCl₄ begin to etch fluoride powders, which tests only an order. Over 17 cases, the energy of an atom's whole removal from one flat face in r²SCAN+rVV10 put 28 of 38 like pairs (74%) in the measured order, where the mark was 75% and chance gives 50%. Those cases rest on seven slabs, and no other ligand or sort of surface was tested.", "A search with twice the effort and another seed led DFT to a form of one of the changed surfaces over 0.1 eV lower in 11 of 46 repeated cases (by up to 1.33 eV). Those repeats were made without any deeper search. On halides, slabs with 1.5 to 2.1 times the atoms changed 12 cases' energies by 0.076 eV on average (2.1% of their mean size), and by at most 0.22. VASP, on the same structures and where it found the same total moments, changed 26 cases' energies by 0.035 eV on average (1.3% of their mean size), and by at most 0.18. A finer k-mesh changed 24 cases' energies by 0.007 eV on average (0.2% of their mean size), and by at most 0.08.", "With two or more ligands on the atom, one search alone can miss a far lower form. ", "Molecules and crystals passed our check of the changes between like cases, against measured or tabulated enthalpies, which include the vibrations that these energies lack. r²SCAN+rVV10's mean errors, with their shares of the enthalpies' mean size, were 0.17 eV (5%) for 19 sublimations of halides, 0.10 eV (9%) for 13 gaseous dimers and adducts, 0.31 eV (33%) for 9 gas reactions that each exchange two to four F for Cl (half of it from InF₃ alone) and 0.33 eV (35%) for 4 reactions that form gaseous acetylacetonates. In the first two groups its values mostly lie above the enthalpies. On r²SCAN+rVV10's structures the four shares were 4, 8, 50 and 52% in HSE06-D3(BJ); 11, 10, 39 and 46% in rev-vdW-DF2; 43, 42, 41 and 53% in RPBE; 4, 5, 35 and 24% in ωB97M-V.", "Energies are electronic ones, extrapolated to no smearing, with no zero-point, thermal or entropy terms and no spin–orbit coupling. They hold for this slab and coverage, and the slab's size wasn't varied for this case.", "These are differences between minima. No barrier was calculated, nor any decomposition of the ligands, and each gas is the one written molecule, though some would condense or form larger ones."], "values": [{"quantity": "energy to take up the last ligand from its acid", "definition": "[the surface with 1 NMe₂ on its Ga atom and 1 F fewer] + HNMe₂ → [the surface with 2 NMe₂ on its Ga atom and 2 F fewer] + HF", "eV": {"r²SCAN+rVV10": -0.27, "HSE06-D3(BJ)": -0.31, "rev-vdW-DF2": -0.36, "RPBE": 0.35, "ωB97M-V": -0.34}, "agreement": "The 4 methods with dispersion agree on the sign, and span 0.09 eV, or 33% of r²SCAN+rVV10's value. RPBE, without dispersion, has the opposite sign to r²SCAN+rVV10."}, {"quantity": "energy for the atom to leave with its ligands", "definition": "[the surface with 2 NMe₂ on its Ga atom and 2 F fewer] → [the surface without its Ga atom and 3 F] + GaF(NMe₂)₂", "eV": {"r²SCAN+rVV10": 4.41, "HSE06-D3(BJ)": 3.86, "rev-vdW-DF2": 3.64, "RPBE": 1.34, "ωB97M-V": 4.29}, "agreement": "The 4 methods with dispersion agree on the sign, and span 0.77 eV, or 17% of r²SCAN+rVV10's value. RPBE, without dispersion, has the same sign as r²SCAN+rVV10."}, {"quantity": "energy for the atom to leave as its plain halide", "definition": "[the starting surface] → [the surface without its Ga atom and 3 F] + GaF₃", "eV": {"r²SCAN+rVV10": 3.0, "HSE06-D3(BJ)": 2.49, "rev-vdW-DF2": 2.16, "RPBE": 0.95, "ωB97M-V": 2.8}, "agreement": "The 4 methods with dispersion agree on the sign, and span 0.84 eV, or 28% of r²SCAN+rVV10's value. RPBE, without dispersion, has the same sign as r²SCAN+rVV10."}, {"quantity": "energy of the whole removal from this site", "definition": "[the starting surface] + 2 HNMe₂ → [the surface without its Ga atom and 3 F] + GaF(NMe₂)₂ + 2 HF", "eV": {"r²SCAN+rVV10": 3.77, "HSE06-D3(BJ)": 3.16, "rev-vdW-DF2": 2.84, "RPBE": 1.92, "ωB97M-V": 3.52}, "agreement": "The 4 methods with dispersion agree on the sign, and span 0.93 eV, or 25% of r²SCAN+rVV10's value. RPBE, without dispersion, has the same sign as r²SCAN+rVV10."}, {"quantity": "energy of the whole removal from the bulk crystal", "definition": "[one Ga atom's share of the bulk crystal] + 2 HNMe₂ → GaF(NMe₂)₂ + 2 HF", "eV": {"r²SCAN+rVV10": 3.7, "HSE06-D3(BJ)": 3.2, "rev-vdW-DF2": 2.9, "RPBE": 2.12, "ωB97M-V": 3.47}, "agreement": "The 4 methods with dispersion agree on the sign, and span 0.80 eV, or 22% of r²SCAN+rVV10's value. RPBE, without dispersion, has the same sign as r²SCAN+rVV10."}, {"quantity": "dimerisation energy of the product", "definition": "2 GaF(NMe₂)₂ → (GaF(NMe₂)₂)₂", "eV": {"r²SCAN+rVV10": -2.29, "HSE06-D3(BJ)": -2.13, "rev-vdW-DF2": -1.97, "RPBE": -1.2, "ωB97M-V": -2.24}, "agreement": "The 4 methods with dispersion agree on the sign, and span 0.32 eV, or 14% of r²SCAN+rVV10's value. RPBE, without dispersion, has the same sign as r²SCAN+rVV10."}, {"quantity": "energy to take up the last ligand from another reagent", "definition": "[the surface with 1 NMe₂ on its Ga atom and 1 F fewer] + Ga(NMe₂)₃ → [the surface with 2 NMe₂ on its Ga atom and 2 F fewer] + GaF(NMe₂)₂", "eV": {"r²SCAN+rVV10": -1.0, "HSE06-D3(BJ)": -0.99, "rev-vdW-DF2": -1.05, "RPBE": -0.56, "ωB97M-V": -1.04}, "agreement": "The 4 methods with dispersion agree on the sign, and span 0.06 eV, or 6% of r²SCAN+rVV10's value. RPBE, without dispersion, has the same sign as r²SCAN+rVV10."}, {"quantity": "energy of the whole removal from this site by that reagent", "definition": "[the starting surface] + 2 Ga(NMe₂)₃ → [the surface without its Ga atom and 3 F] + 3 GaF(NMe₂)₂", "eV": {"r²SCAN+rVV10": 2.3, "HSE06-D3(BJ)": 1.79, "rev-vdW-DF2": 1.45, "RPBE": 0.1, "ωB97M-V": 2.12}, "agreement": "The 4 methods with dispersion agree on the sign, and span 0.85 eV, or 37% of r²SCAN+rVV10's value. RPBE, without dispersion, has the same sign as r²SCAN+rVV10."}], "notes": ["In the search for the surface with 1 NMe₂ on its Ga atom and 1 F fewer, the learned potential met a form 1.04 eV below its own lowest, in which a ligand broke up or bonded to another atom than a metal's, and which DFT didn't calculate. That form was passed over, so the state may be metastable.", "In the search for the surface with 2 NMe₂ on its Ga atom and 2 F fewer, the learned potential met a form 0.44 eV below its own lowest, in which a ligand broke up or bonded to another atom than a metal's, and which DFT didn't calculate. That form was passed over, so the state may be metastable."], "states": {"about": "All of these are r²SCAN+rVV10's, unless a key names another method. An atom's number is its place in the cell, and a bonded neighbour is any atom within about 1.3 times the sum of the covalent radii. A slab's gap and edges are those of the whole thin slab at its k-points, surface states and underside included, so they aren't the material's own. Where a molecule has no bound empty level, its LUMO is a state of its box. The dipole is the whole cell's, and is positive where its positive end is on top. Numbers differ from state to state. Positions are those of the reacting atom, its ligands and their bonded neighbours, or of the atoms around a vacancy, with the vacuum along +z.", "each": [{"state": "the starting surface", "formula": "Ga₄₉F₁₄₇", "bonded_neighbours_Å": {"Ga193": "F195 1.72, F194 1.91, F196 1.93, F177 1.97, F184 1.98, F172 2.29"}, "bonds_that_tie_it_to_the_surface_Å": {"Ga193": [1.91, 1.93, 1.97, 1.98, 2.29]}, "bader_charges_e": {"Ga193": 2.18}, "gap_eV": {"r²SCAN+rVV10": 4.47, "HSE06-D3(BJ)": 6.02}, "band_edges_from_the_vacuum_eV": {"r²SCAN+rVV10": {"highest_filled": -10.18, "lowest_empty": -5.71}, "HSE06-D3(BJ)": {"highest_filled": -11.37, "lowest_empty": -5.35}}, "dipole_e_Å": 0.08, "positions_Å": "F172 0.56 9.53 14.96; F177 -1.67 8.30 16.71; F184 1.10 10.98 16.79; Ga193 -0.15 9.48 17.13; F194 -1.40 10.79 16.54; F195 -0.20 9.50 18.85; F196 1.08 8.05 16.71"}, {"state": "the surface with 1 NMe₂ on its Ga atom and 1 F fewer", "formula": "Ga₄₉C₂H₆NF₁₄₆", "other_starts_relaxed_by_dft_lie_higher_by_eV": [0.15, 0.38, 0.79], "bonded_neighbours_Å": {"Ga192": "F194 1.74, F193 1.95, F195 1.98, F183 2.01, N196 2.03"}, "bonds_that_tie_it_to_the_surface_Å": {"Ga192": [1.95, 1.98, 2.01]}, "ligands'_bonds_to_metal_atoms_Å": ["NMe₂: N196–Ga15 1.96, N196–Ga192 2.03"], "rise_from_its_starting_place_Å": 0.03, "bader_charges_e": {"Ga192": 2.06, "N196": -1.23, "sum over the ligands": -0.36}, "gap_eV": {"r²SCAN+rVV10": 3.56, "HSE06-D3(BJ)": 4.65}, "dipole_e_Å": 0.58}, {"state": "the surface with 2 NMe₂ on its Ga atom and 2 F fewer", "formula": "Ga₄₉C₄H₁₂N₂F₁₄₅", "other_starts_relaxed_by_dft_lie_higher_by_eV": [0.54, 0.73, 0.73], "bonded_neighbours_Å": {"Ga191": "F193 1.77, F192 2.00, F194 2.05, N204 2.04, N195 2.05"}, "bonds_that_tie_it_to_the_surface_Å": {"Ga191": [2.0, 2.05]}, "ligands'_bonds_to_metal_atoms_Å": ["NMe₂: N195–Ga15 1.96, N195–Ga191 2.05", "NMe₂: N204–Ga48 1.96, N204–Ga191 2.04"], "rise_from_its_starting_place_Å": 0.11, "bader_charges_e": {"Ga191": 1.97, "N195": -1.22, "N204": -1.22, "sum over the ligands": -0.72}, "gap_eV": {"r²SCAN+rVV10": 3.38, "HSE06-D3(BJ)": 4.48}, "band_edges_from_the_vacuum_eV": {"r²SCAN+rVV10": {"highest_filled": -8.24, "lowest_empty": -4.86}, "HSE06-D3(BJ)": {"highest_filled": -8.97, "lowest_empty": -4.49}}, "dipole_e_Å": 1.01, "positions_Å": "Ga15 -2.24 7.73 15.17; Ga48 1.40 11.24 15.12; Ga191 -0.23 9.47 17.24; F192 -1.52 10.84 16.56; F193 -0.25 9.49 19.01; F194 1.11 8.01 16.72; N195 -1.81 8.18 17.03; C196 -2.99 8.78 17.74; C197 -1.43 6.96 17.81; H198 -2.68 9.11 18.73; H199 -3.76 8.01 17.85; H200 -3.40 9.62 17.19; H201 -1.11 7.27 18.80; H202 -0.63 6.41 17.32; H203 -2.30 6.30 17.91; N204 1.12 10.98 17.04; C205 0.61 12.22 17.70; C206 2.34 10.56 17.79; H207 -0.22 12.65 17.15; H208 1.42 12.95 17.76; H209 0.28 11.98 18.71; H210 2.77 9.66 17.37; H211 3.08 11.36 17.77; H212 2.04 10.37 18.83"}, {"state": "HNMe₂", "formula": "C₂H₇N", "bonded_neighbours_Å": {"H1": "N2 1.01"}, "bader_charges_e": {"H1": 0.34, "N2": -1.03}}, {"state": "HF", "formula": "HF", "bonded_neighbours_Å": {"H1": "F2 0.92"}, "bader_charges_e": {"H1": 0.72, "F2": -0.72}}, {"state": "the surface without its Ga atom and 3 F", "formula": "Ga₄₈F₁₄₄", "other_starts_relaxed_by_dft_lie_higher_by_eV": [0.28, 0.46], "bonded_neighbours_Å": {"F172": "Ga44 1.84, Ga48 1.94", "F184": "Ga48 1.74", "F177": "Ga15 1.74", "Ga44": "F173 1.83, F96 1.84, F172 1.84, F171 1.85, F175 1.85", "Ga29": "F78 1.83, F135 1.84, F116 1.84, F77 1.85, F97 1.85"}, "gap_eV": {"r²SCAN+rVV10": 4.49, "HSE06-D3(BJ)": 6.03}, "dipole_e_Å": 0.01, "positions_Å": "Ga29 -2.14 11.32 14.68; Ga44 1.17 7.77 14.68; F172 1.01 9.45 15.44; F177 -2.69 8.33 16.70; F184 1.10 11.87 16.70"}, {"state": "GaF(NMe₂)₂", "formula": "GaC₄H₁₂N₂F", "bonded_neighbours_Å": {"Ga1": "F2 1.76, N3 1.79, N12 1.79"}, "bader_charges_e": {"Ga1": 1.75, "F2": -0.75, "N3": -1.28, "N12": -1.28}, "homo_lumo_gap_eV": {"r²SCAN+rVV10": 4.14, "HSE06-D3(BJ)": 4.95}, "positions_Å": "Ga1 9.15 8.13 9.51; F2 8.12 8.31 10.92; N3 8.23 8.06 7.98; C4 6.78 8.14 7.98; C5 8.79 7.90 6.65; H6 6.33 7.24 7.55; H7 6.44 9.00 7.39; H8 6.41 8.26 9.00; H9 8.42 6.99 6.17; H10 9.88 7.84 6.69; H11 8.52 8.75 6.01; N12 10.89 8.06 9.94; C13 11.32 8.15 11.32; C14 11.99 7.91 9.01; H15 10.45 8.26 11.98; H16 11.98 9.02 11.48; H17 11.87 7.26 11.63; H18 11.64 7.84 7.99; H19 12.58 7.01 9.23; H20 12.68 8.77 9.07"}, {"state": "GaF₃", "formula": "GaF₃", "bonded_neighbours_Å": {"Ga1": "F4 1.72, F2 1.72, F3 1.72"}, "bader_charges_e": {"Ga1": 2.07, "F4": -0.69}}, {"state": "(GaF(NMe₂)₂)₂", "formula": "Ga₂C₈H₂₄N₄F₂", "other_starts_relaxed_by_dft_lie_higher_by_eV": [0.07], "bonded_neighbours_Å": {"Ga1": "F2 1.78, N3 1.82, N12 1.99, N23 2.00", "Ga21": "F22 1.77, N32 1.82, N12 2.00, N23 2.00"}, "bader_charges_e": {"Ga1": 1.8, "Ga21": 1.81, "F22": -0.76, "N32": -1.29}}, {"state": "Ga(NMe₂)₃", "formula": "GaC₆H₁₈N₃", "bonded_neighbours_Å": {"Ga1": "N11 1.81, N20 1.81, N2 1.81"}, "bader_charges_e": {"Ga1": 1.65, "N20": -1.27}}]}, "run_times": ["r²SCAN+rVV10 relaxation in our DFT code, with the learned potential PET-MAD choosing the steps, 15 runs (192 to 212 atoms): 105 to 380 s each on 16 vCPUs (AMD EPYC, AMD EPYC 9755, Intel Xeon).", "r²SCAN+rVV10 single point in our DFT code, with a search for lower electronic states, 15 runs (192 to 212 atoms): 132 to 470 s each on 16 vCPUs (AMD EPYC, AMD EPYC 9755, Intel Xeon).", "search for low forms with the learned potential PET-MAD and D3(BJ), 8 runs (192 to 212 atoms): 2,551 to 5,739 s each on 16 vCPUs (AMD EPYC, Intel Xeon).", "rev-vdW-DF2 single point in our DFT code, with a search for lower electronic states, 5 runs (192 to 212 atoms): 103 to 140 s each on 16 vCPUs (AMD EPYC, Intel Xeon).", "RPBE single point in our DFT code, with a search for lower electronic states, 5 runs (192 to 212 atoms): 83 to 183 s each on 16 vCPUs (AMD EPYC, AMD EPYC 9755, Intel Xeon).", "HSE06-D3(BJ) single point in our DFT code, with a search for lower electronic states, 3 runs (192 to 196 atoms): 747 to 936 s each on 16 vCPUs (Intel Xeon).", "a run of our DFT code that needed more memory, 4 runs (40 to 196 atoms): 137 to 2,303 s each on 16 vCPUs (AMD EPYC, Intel Xeon).", "ωB97M-V single point in our DFT code, with a search for lower electronic states, 3 runs (192 to 196 atoms): 1,040 to 5,273 s each on 32 vCPUs (AMD EPYC, Intel Xeon).", "HSE06-D3(BJ) single point in our DFT code, with a search for lower electronic states, 2 runs (204 to 212 atoms): 27 to 29 s each on one H100.", "ωB97M-V single point in our DFT code, with a search for lower electronic states, 2 runs (204 to 212 atoms): 72 to 79 s each on one H100.", "search for a molecule's low forms with the learned potential OrbMol-v2, 6 runs (2 to 39 atoms): 16 to 245 s each on 8 vCPUs (AMD EPYC, Intel Xeon).", "r²SCAN+rVV10 relaxation of a molecule in our DFT code, with the learned potential OrbMol-v2 choosing the steps, 7 runs (2 to 40 atoms): 12 to 172 s each on 16 vCPUs (AMD EPYC, Intel Xeon).", "r²SCAN+rVV10 single point of a molecule in our DFT code, with a search for lower electronic states, 3 runs (2 to 10 atoms): 29 to 39 s each on 8 vCPUs (AMD EPYC).", "rev-vdW-DF2 single point of a molecule in our DFT code, with a search for lower electronic states, 3 runs (2 to 10 atoms): 18 to 26 s each on 8 vCPUs (AMD EPYC).", "RPBE single point of a molecule in our DFT code, with a search for lower electronic states, 3 runs (2 to 10 atoms): 9 to 13 s each on 8 vCPUs (AMD EPYC).", "HSE06-D3(BJ) single point of a molecule in our DFT code, with a search for lower electronic states, 3 runs (2 to 10 atoms): 19 to 29 s each on 8 vCPUs (AMD EPYC).", "ωB97M-V single point of a molecule in our DFT code, with a search for lower electronic states, 3 runs (2 to 10 atoms): 61 to 83 s each on 8 vCPUs (AMD EPYC).", "r²SCAN+rVV10 single point of a molecule in our DFT code, with a search for lower electronic states, 4 runs (20 to 40 atoms): 36 to 149 s each on 16 vCPUs (AMD EPYC, Intel Xeon).", "rev-vdW-DF2 single point of a molecule in our DFT code, with a search for lower electronic states, 3 runs (20 to 40 atoms): 24 to 48 s each on 16 vCPUs (AMD EPYC).", "RPBE single point of a molecule in our DFT code, with a search for lower electronic states, 3 runs (20 to 40 atoms): 15 to 29 s each on 16 vCPUs (AMD EPYC).", "HSE06-D3(BJ) single point of a molecule in our DFT code, with a search for lower electronic states, 2 runs (20 to 28 atoms): 13 to 15 s each on one H200.", "ωB97M-V single point of a molecule in our DFT code, with a search for lower electronic states, 2 runs (20 to 28 atoms): 17 to 29 s each on one H200.", "HSE06-D3(BJ) single point of a molecule in our DFT code, with a search for lower electronic states (40 atoms): 238 s on 16 vCPUs (Intel Xeon).", "ωB97M-V single point of a molecule in our DFT code, with a search for lower electronic states (40 atoms): 467 s on 32 vCPUs (AMD EPYC 9755).", "r²SCAN+rVV10 single point of the bulk crystal in our DFT code, with a search for lower electronic states (8 atoms): 5 s on 16 vCPUs (AMD EPYC).", "rev-vdW-DF2 single point of the bulk crystal in our DFT code, with a search for lower electronic states (8 atoms): 5 s on 16 vCPUs (AMD EPYC).", "RPBE single point of the bulk crystal in our DFT code, with a search for lower electronic states (8 atoms): 4 s on 16 vCPUs (AMD EPYC).", "HSE06-D3(BJ) single point of the bulk crystal in our DFT code, with a search for lower electronic states (8 atoms): 56 s on 16 vCPUs (AMD EPYC).", "ωB97M-V single point of the bulk crystal in our DFT code, with a search for lower electronic states (8 atoms): 18 s on one H200."]}